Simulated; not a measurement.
{"formula": "Ta2O5", "space_group": "C2/m", "property": "elastic stiffness", "method": {"name": "r²SCAN, from the stresses under strains of about 1% with the atoms relaxed, at 0 K", "program": "dft", "known_error": "In our tests of r²SCAN on semiconductors and insulators without moments, the bulk modulus was typically 6% from the measured one (167 crystals), and the shear modulus 4%, mostly too high (57)."}, "notes": ["The constants are the independent ones, in Voigt's notation, with x along a and y in the plane of a and b.", "The first three moduli are a polycrystal's, as Hill's means of Reuss's and Voigt's bounds, and they give the sound speeds and the Debye temperature. The hydrostatic bulk modulus is a single crystal's, in the limit of zero pressure. The minimum conductivity is Cahill's estimate of what vibrations alone would carry in the same solid fully disordered, at high temperature, and isn't the crystal's.", "An elastically stable crystal can still have unstable vibrations.", "The values leave out spin–orbit coupling.", "The remaining notes are on the crystal's structure and ground state.", "In a wide-gap oxide of Ti, V, Nb, Ta, Mo or W, the gap in r²SCAN is typically 0 to 15% below the measured edge of absorption, by our tests."], "caution": "Some of these results are doubtful; see the notes after them.", "structure": {"cell": {"a": 8.446, "b": 6.765, "c": 5.602, "beta": 130}, "sites": [["Ta", "4i", 0.2798, 0, 0.379], ["O", "2a", 0, 0, 0], ["O", "4f", 0.25, 0.25, 0.5], ["O", "4i", 0.4109, 0, 0.2143]], "relaxed_in": "r²SCAN", "starting_structure": "a calculated one from the Alexandria database"}, "values": {"bulk_modulus_GPa": 68.5, "shear_modulus_GPa": 26.1, "young_modulus_GPa": 69.4, "poisson_ratio": 0.33, "elastically_stable": true, "elastic_constants_GPa": {"C11": 187, "C12": 120, "C13": 85.0, "C22": 230, "C23": 73.9, "C33": 98.3, "C44": 21.4, "C55": 53.4, "C66": 39.4, "C15": 74.9, "C25": 18.8, "C35": 55.7, "C46": 7.0}, "density_g_per_cm3": 5.98, "hydrostatic_bulk_modulus_GPa": 17.7, "bulk_modulus_bounds_GPa": [17.7, 119], "shear_modulus_bounds_GPa": [13.5, 38.7], "universal_anisotropy_index": 15, "bulk_over_shear_modulus": 2.63, "young_moduli_along_x_y_z_GPa": [34.0, 63.2, 21.3], "linear_compressibilities_along_x_y_z_per_TPa": [30.2, -19.2, 45.6], "longitudinal_sound_speed_km_per_s": 4.15, "transverse_sound_speed_km_per_s": 2.09, "mean_sound_speed_km_per_s": 2.34, "debye_temperature_K": 268, "minimum_lattice_thermal_conductivity_W_per_m_K": 0.69}, "measured": ["Measured on Ta2O5 (phase not stated): Poisson's ratio 0.23 (deposited film).", "Measured on Ta2O5 (phase not stated): Poisson's ratio 0.29 (film).", "Measured on Ta2O5 (phase not stated): Young's modulus 117 GPa (solid (dense) thin film).", "Measured on Ta2O5 (phase not stated): Young's modulus 144 GPa (film, dual ion beam sputtered, after annealing).", "Measured on Ta2O5 (orthorhombic): density 8.27 g/cm³.", "Measured on Ta2O5 (phase not stated): density 8.2 g/cm³ (given as specific gravity).", "Measured on Ta2O5 (phase not stated): longitudinal speed of sound 4.8 km/s (textured sputtered film, surface acoustic waves).", "Measured on Ta2O5 (phase not stated): shear modulus 58 GPa (effective C44 of textured sputtered film, surface acoustic waves).", "Measured on Ta2O5 (phase not stated): transverse speed of sound 2.6 km/s (textured polycrystalline sputtered film).", "Measured on Ta2O5 (phase not stated): transverse speed of sound 2.6 km/s (textured sputtered film, surface acoustic waves)."], "ground_state": {"method": "r²SCAN", "program": "dft", "energy_above_hull_meV_per_atom": 152, "magnetic_order": "none"}, "notes_on_the_results": {"notes": ["The crystal is so anisotropic that its polycrystal's moduli are only a rough guide.", "The remaining notes are on the crystal's structure and ground state.", "The crystal lies 152 meV per atom above another structure of this formula, one built by analogy with a form of Nb₂O₅, in space group C2/c."]}, "run_times": {"this_property": ["r²SCAN relaxation in a fixed cell for the elastic constants, 5 runs (7 atoms, 144 k-points): from 11 s (1 step) to 20 s (5 steps) on 4 vCPUs (AMD EPYC), summing to 84 s.", "r²SCAN relaxation in a fixed cell for the elastic constants, 4 runs (7 atoms, 144 k-points): from 9 s (4 steps) to 12 s (5 steps) on 16 vCPUs (AMD EPYC), summing to 43 s.", "Together these used 17 vCPU-minutes."]}}